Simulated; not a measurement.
{"formula": "ZnSn2O5", "space_group": "Cmcm", "property": "point defect", "of": {"defect": "interstitial O"}, "method": {"name": "r²SCAN supercell at one k-point, searched from several starting structures in PBEsol, relaxed in VASP, given its energies by single points in our DFT code, corrected for its size, and set against HSE06's band edges", "program": "VASP 6.6.1 for the supercells' structures, with our DFT code for their energies, our DFT code for the band edges and the permittivity, and pydefect 0.10.1 for the correction", "known_error": "This sort of defect wasn't checked systematically, but donors' levels deeper than 0.1 eV were 0.4 eV from measured ones on average, and anion vacancies' 0.6 eV; formation energies were 0.5 eV off for Schottky and Frenkel pairs, nearly all in halides, and a like calculation of neutral oxygen vacancies was 0.8 eV off. All those tests but the oxygen vacancies' had VASP's energies for the supercells, and not our DFT code's. The cells weren't relaxed again in our DFT code, which would usually change the energies only slightly. A capture's relaxation and emission peak are more sensitive to that."}, "notes": ["Charges from +2 to −2 were calculated, in a supercell of 80 atoms whose images lie 10.3 Å apart. There, at one mean-value k-point, away from Γ, VASP relaxed 16 defect structures with PBEsol, and then, with r²SCAN, the best at each charge that the defect held. A relaxation stops, often at its first step in the second functional, once it is predicted to gain under 4 meV more in the first or 8 meV in the second, and that gain is counted. One that runs out of steps may have up to 50 meV left. The size correction (after Kumagai and Oba) uses a static permittivity of 9.2 to 15.7 by axis.", "The remaining notes are on the crystal's structure and ground state.", "The gap of an oxide of Zn, Cd, In or tetravalent Sn in r²SCAN is often half the real one."], "caution": "Some of these results are doubtful; see the notes after them.", "structure": {"cell": {"a": 3.937, "b": 10.326, "c": 10.28}, "sites": [["Zn", "4c", 0, 0.1823, 0.25], ["Sn", "8f", 0, 0.1368, 0.567], ["O", "4c", 0, 0.7752, 0.25], ["O", "8f", 0, 0.0513, 0.1135], ["O", "8f", 0, 0.3076, 0.06]], "relaxed_in": "r²SCAN", "starting_structure": "a calculated one from the Alexandria database"}, "values": {"host_band_gap_eV": 2.74, "stable_charges": [2, 1, 0, -2], "transition_levels": [{"charges": "+2/+1", "above_valence_band_eV": 0.47, "below_conduction_band_eV": 2.27}, {"charges": "+1/0", "above_valence_band_eV": 0.83, "below_conduction_band_eV": 1.91}, {"charges": "0/-2", "above_valence_band_eV": 1.91, "below_conduction_band_eV": 0.83}], "formation_energy_with_fermi_level_at_valence_band_top_eV": {"+2": 1.2, "+1": 1.67, "0": 2.5, "-1": 4.94, "-2": 6.33}, "formation_energy_with_fermi_level_in_mid_gap_eV": 2.5, "growth_for_these_energies": {"favours_the_defect": "most", "chemical_potentials_from_elements_at_0_K_eV": {"O": -1.1}, "in_equilibrium_with": ["the phases into which the crystal would decompose, in its place", "O₂ gas at 1000 K and 1 bar"]}, "opposite_growth": {"chemical_potentials_from_elements_at_0_K_eV": {"O": -2.8}, "in_equilibrium_with": ["the phases into which the crystal would decompose, in its place", "elemental Sn", "solid SnO₂ from the Materials Project"], "adds_to_formation_energy_eV": 1.7}, "unpaired_electrons": {"+2": 0, "+1": 1, "0": 0, "-2": 0}, "capture_of_a_carrier": {"charge_before": 1, "captures": "electron", "zero_phonon_line_eV": 1.91, "relaxation_energy_eV": null, "mean_phonon_energy_meV": null, "huang_rhys_factor": null, "classical_barrier_to_nonradiative_capture_eV": null, "emission_peak_if_radiative_eV": null, "emission_width_at_300_K_eV": null}}, "ground_state": {"method": "r²SCAN", "program": "our DFT code", "energy_above_hull_meV_per_atom": 85, "magnetic_order": "none"}, "notes_on_the_results": {"notes": ["Aligned by the mean electrostatic potential, HSE06's valence-band top lies 0.87 eV below r²SCAN's, and its conduction-band bottom 0.25 eV above r²SCAN's, whose gap is 1.62 eV with the supercell's settings. These values leave out spin–orbit coupling, which hardly changes the ground state's gap. Unless it is said below, a deep level stays put while those edges move, so its depth changes by that edge's shift.", "The formation energies and levels are from single points in our DFT code with r²SCAN, at the same k-point, on the structures that VASP relaxed: the perfect cell's and the defect's at charges of +2, +1, 0, −1 and −2. The elements' energies are our DFT code's too, as the chemical potentials are. The structures, the spins, the orbitals that decide which states count and the relaxation that follows a capture are VASP's. So are r²SCAN's own gap and band edges above, and the energy by which the perfect crystal traps a carrier, which therefore compares only roughly with the energies here.", "The level (0/−2) takes more than one electron at once (negative U), and there the charge −1 lies 0.53 eV higher.", "At a charge of −2, it has 1 Zn at 1.94 Å and 2 Sn at 2.08 to 2.19 Å, and one Zn atom has moved 1.2 Å towards it. At a charge of 0, it has 1 O at 1.46 Å, and one O atom has moved 0.7 Å away from it. At a charge of +1, with one unpaired electron and 66% of the atoms' spin on one O, it has 1 O at 1.38 Å. At a charge of +2, it has 2 O at 1.48 Å, and 2 O atoms have moved 0.7 to 0.8 Å towards it.", "These energies put the crystal 85 meV per atom above its competing phases of other formulas, so it is taken as level with them, which narrows the chemical potentials' range or fixes them. From its element at 0 K, whatever else that would form, it costs 1.10 eV less.", "At a charge of +1 the defect can capture an electron from the conduction-band bottom, which frees 1.91 eV. The energy that the atoms then give to phonons is uncertain, since before they move the captured carrier may lie partly in a band, so it isn't given, and nor is what follows from it. Any error in HSE06's gap passes into these energies.", "O₂ is taken as no richer than at 1000 K and 1 bar, and all else is at 0 K. No growth is in equilibrium with so unstable a crystal. Its own atoms' chemical potentials are on average 0.09 eV higher than those that are used, and one element's may be many times that, which would shift the formation energies, but not the levels.", "The level (+2/+1) lies inside r²SCAN's own valence band, and would leave the gap if it moved with that edge to HSE06's. The level (+1/0) lies inside r²SCAN's own valence band, and would leave the gap if it moved with that edge to HSE06's. By this method, the last hole at a charge of +2 is bound hardly more deeply, if at all, than one that traps itself in the perfect crystal, which gains 0.37 eV with its self-interaction avoided. So it may belong or pass to the host, and that charge may not be stable. Each charge's spin was chosen at a k-point that splits degenerate levels, and in PBEsol unless another came close there, so a higher one may be the true one. Only its likeliest places were calculated, so a lower one may have been missed. Only the nearest neighbours are listed, so longer bonds may be left out. HSE06 often makes so wide a gap too narrow, by a few tenths of an eV or, in the widest, by over 2 eV, so levels may lie further from one edge or both than is given, and one just inside the true gap may be missed. The edges' error also passes into the formation energies of charged states, and of those with a shallow or localised carrier."]}, "run_times": {"this_property": ["Our DFT code, r²SCAN single point, 7 runs: from 11 s (16 atoms, 48 k-points) to 54 s (81 atoms, 1 k-point, spin-polarised, charged cell) on 4 vCPUs (Intel Xeon), summing to 3.9 min.", "Our DFT code, HSE06 single point with band energies (16 atoms, 81 k-points, bands at 3 k-points): 83 s on 16 vCPUs (Intel Xeon).", "Our DFT code, r²SCAN single point with band energies (16 atoms, 96 k-points, bands at 4 k-points): 12 s on 4 vCPUs (Intel Xeon 6975P-C).", "Our DFT code, r²SCAN DFPT Γ-point phonons, permittivity and Born charges with their ground state (16 atoms, 80 k-points, further k-points of its own for the field's response): 6.0 min on 4 vCPUs (Intel Xeon Platinum 8488C).", "pydefect, finite-size charge corrections, 18 runs: 2 to 4 s each on 4 vCPUs, summing to 53 s.", "Its runs, timed or not, include those on the perfect crystal, and any on an element, but not those behind its hull of competing phases."]}}